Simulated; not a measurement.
{"fragment": "IrCp", "formula": "IrC5H5", "covered_by": "N*, 4 in the cell, or 3.9 a nm²", "abbreviations": {"Cp": "cyclopentadienyl, C5H5"}, "face": "Ir(111)", "about": "Part of a network of reactions for the thermal atomic layer deposition of Ir on itself. The slab was cut from the crystal at rev-vdW-DF2's lattice (a = 3.859 Å), and is 11.1 Å thick, with its lowest 67% of atoms held. In rev-vdW-DF2's tests of this slab with Cl, CO and an adatom, a finer k-mesh than the energies' moved an energy of adsorption by up to 0.02 eV (1.0%), a wider cell (where the site was the same) by 0.05 eV (2.3%), and more held layers by 0.06 eV (2.9%), where the percentages are of those energies' mean size.", "method": "Plane-wave PAW DFT in our DFT code. rev-vdW-DF2 made the structures and vibrations, from starts that learned potentials proposed, and r²SCAN+rVV10, optB88-vdW and RPBE are single points on those structures. optB88-vdW is close kin to rev-vdW-DF2, so their agreement shows little. RPBE has no dispersion, so it binds large fragments too weakly, to the slab and to each other. A star marks what is adsorbed. Energies are electronic, with no zero-point energy unless they say so. PET-MAD ran with D3 dispersion. The slab is Ir96, with its lowest 64 atoms held, in a cell of 1.03 nm² by 30 Å, with a dipole correction. Its k-mesh is 2×2 shifted for structures and 3×3 shifted for energies, which are extrapolated from a Gaussian smearing of 0.2 eV. Each energy had a search for lower electronic states. rev-vdW-DF2's also tested for a magnet, and the other methods have spin only where it found one. In a bond or a structure the slab's atoms are marked (s) and the layer's (l), and z is from the slab's highest atom under the layer alone. Atoms count as bonded within 1.22 times the sum of their covalent radii plus 0.1 Å, and hollows of different stacking aren't told apart. Wavenumbers are with the slab held still, so by the reduced mass the stretch of a bond to one of its atoms is too low, by up to about half where that atom is much the lighter. The layer is held still too, so the stretch of a heavy atom's bond to one of its light atoms can be several times too low. The layer's copies are spectators, and whatever the equation names is added to them. Every structure has that same count, which stay whole on the slab but are arranged anew, and its energy is taken against the layer alone, as its own search arranged it, which needn't be the lowest way. What is added can squeeze the spectators into the rest of a small cell, which can cost more than on a wide face at this coverage. Only a metal atom that is added, bare or in a complex, may bond to spectators, and not if one of its ligands is their like. Any other bond to one counts as another species, and so as another step. Whether such a layer would form, or last at a process's temperature, isn't tested here.", "the_layer_alone_in_rev-vdW-DF2": {"copies_by_their_bonds": {"N to 3 Ir": 4}}, "known_errors": ["Against 9 binding energies of H, O and small molecules on Ru, Rh and Ir, derived from measurements, the mean absolute error was 0.33 eV (29% of the mean size) in rev-vdW-DF2, 0.49 (43%) in r²SCAN+rVV10, 0.33 (29%) in optB88-vdW and 0.29 (25%) in RPBE. In rev-vdW-DF2, all of them were too strong. RPBE's error is mostly that of NH₃ and two alkanes, which it binds too weakly or not at all. In rev-vdW-DF2, 7 differences between them of over 0.2 eV (0.61 on average) were 25% off, and 100% had the right sign. So rev-vdW-DF2 missed our pass mark (0.2 eV and 25%, with differences under 50% off and 85% right in sign). Trends between faces are barely tested. No measured case had a halogen, a precursor or a large ligand, or was on Mo or a compound.", "In all 26 whole reactions that were checked against tabulated enthalpies (of metal halides, carbonyls and RuO₄), all four methods put the way from the gaseous precursor to the film too far uphill, by a mean 1.6 to 1.9 eV a molecule (47% to 57% of the mean size). Their spread doesn't show this error, and how it's shared among the steps is unknown.", "That check is of clean faces. Among spectators only two values were checked, water's binding among O on Ru and CO's barrier to burning among O on Rh (with 0.44 of a layer, against the measured 0.5), and the mean absolute error was 0.18 eV (20% of the mean size) in rev-vdW-DF2, 0.33 (37%) in r²SCAN+rVV10, 0.18 (21%) in optB88-vdW and 0.27 (30%) in RPBE. These are too few for a pass.", "A lower arrangement may exist. A fragment that is no step's reactant has seldom had such a start.", "Of 161 random states and tops on covered faces, a search twice as long from another seed found one lower by over 0.1 eV for 29 (18%), by 1.12 eV at most, and only a higher one for 25. It found one for 1 of the 2 that had none.", "In 14 random cases with no spin in the narrower cells, VASP's r²SCAN+rVV10 gave the saddles' heights over their two ends within 0.008 eV of this program's on average (1.0% of their mean size), and 0.04 eV at worst."], "search": "The learned potential PET-MAD relaxed 72 starts, and then 32 changes to the lowest. Another learned potential relaxed the lowest again. DFT relaxed 5 of the proposed structures.", "reaction": "Ir(solid) + 5 CH4(g) → Ir(Cp)* + 7.5 H2(g)", "its_energy_eV": {"covered": {"rev-vdW-DF2": 5.04, "r²SCAN+rVV10": 5.53, "optB88-vdW": 5.02, "RPBE": 6.29, "range": "1.27 eV, 23% of their mean size (0.51 eV without RPBE)", "signs": "agree"}, "clean": {"rev-vdW-DF2": 4.91, "r²SCAN+rVV10": 5.41, "optB88-vdW": 4.88, "RPBE": 6.06}}, "rise_from_the_clean_face_eV": {"rev-vdW-DF2": 0.12, "r²SCAN+rVV10": 0.12, "optB88-vdW": 0.14, "RPBE": 0.23, "range": "0.11 eV, 72% of their mean size (0.02 eV without RPBE)", "signs": "agree"}, "in_rev-vdW-DF2": {"bonded": "Ir to 3 Ir; Ir to a spectator's N", "bonded_on_the_clean_face": "Ir to 3 Ir", "bonds_to_the_slab_Å": {"Ir1–Ir(s)": [2.7, 2.72, 2.72]}, "own_bonds_Å": {"Ir1–C2": 2.19, "Ir1–C4": 2.2, "C2–C4": 1.44, "Ir1–C6": 2.23, "C4–C6": 1.43, "Ir1–C8": 2.21, "C6–C8": 1.43, "Ir1–C10": 2.19, "C2–C10": 1.44, "C8–C10": 1.44}, "bader_charge_e": 0.61, "bader_charges_e": {"Ir1": 0.53, "C2": -0.08, "C4": -0.08, "C6": -0.08, "C8": -0.08, "C10": -0.08}, "work_function_eV": {"the_layer_alone": 5.93, "with_it": 4.35}, "wavenumbers_cm-1": "45 49 77 114 114 156 335 355 365 555 564 804 806 818 842 842 889 905 984 989 1038 1043 1094 1239 1324 1329 1391 1394 3138 3140 3149 3151 3159", "to_the_nearest_spectators_Å": ["Ir1–N(l) 1.95", "H9–N(l) 3.00", "H5–N(l) 3.05"], "structure_Å": "Ir1 0.00 0.00 2.16; C2 0.77 0.12 4.21; H3 1.43 0.91 4.54; C4 1.18 -1.14 3.63; H5 2.21 -1.43 3.42; C6 0.01 -1.90 3.33; H7 -0.01 -2.88 2.86; C8 -1.14 -1.12 3.69; H9 -2.17 -1.41 3.53; C10 -0.67 0.13 4.24; H11 -1.30 0.93 4.61; Ir(s) 1.39 0.84 -0.03; Ir(s) 0.04 -1.53 -0.06; Ir(s) -1.44 0.82 0.00; N(l) -0.01 1.68 1.16; N(l) -2.74 -3.09 1.11; N(l) 4.09 -0.73 1.11"}, "run_times": ["a search for a fragment's layers with the learned potential PET-MAD (116 atoms): 1,474 s on 16 vCPUs (AMD EPYC).", "anneals by molecular dynamics, and relaxations with a learned potential, and not DFT (100 atoms): 90 s on one shared H100.", "relaxations with a learned potential, and not DFT, 2 runs (100 to 111 atoms): 1 s each on one shared H100.", "rev-vdW-DF2 relaxation of a slab in our DFT code, 9 runs (100 to 111 atoms): 60 to 2,904 s each on 16 vCPUs (AMD EPYC, Intel Xeon).", "rev-vdW-DF2 single point on a slab in our DFT code, with a search for lower electronic states, 4 runs (100 to 111 atoms): 46 to 729 s each on 16 vCPUs (AMD EPYC).", "a search for a fragment's poses with the learned potential PET-MAD (107 atoms): 522 s on 16 vCPUs (AMD EPYC).", "a search for a fragment's poses among spectators with the learned potential PET-MAD (111 atoms): 302 s on 16 vCPUs (AMD EPYC).", "r²SCAN+rVV10 single point on a slab in our DFT code, with a search for lower electronic states, 2 runs (100 to 111 atoms): 398 to 399 s each on 16 vCPUs (AMD EPYC).", "optB88-vdW single point on a slab in our DFT code, with a search for lower electronic states, 2 runs (100 to 111 atoms): 133 to 189 s each on 16 vCPUs (Intel Xeon).", "RPBE single point on a slab in our DFT code, with a search for lower electronic states, 2 runs (100 to 111 atoms): 86 to 135 s each on 16 vCPUs (AMD EPYC, Intel Xeon).", "rev-vdW-DF2 force constants of an adsorbate by finite differences in our DFT code, 2 runs (111 atoms): 859 to 1,255 s each on 16 vCPUs (Intel Xeon)."]}